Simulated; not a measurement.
{"material": "amorphous SiO₂/largely crystalline HfO₂ with an oxide layer of 75% Pb and 25% Cs", "family": "dipole layers between amorphous silica and largely crystalline hafnia", "design": {"dopant": "Cs", "codopant": "Pb", "share": 75}, "added_cations_1e14_per_cm2": {"Cs": 1.81, "Pb": 5.44}, "method": "Learned potentials made this structure. NEP89 quenched the two films, and PET-MAD relaxed them, and then, with every mass set to 25 u, melted the middle of the stack at 5000 K, held it at 3200 K for 4.5 ps, cooled it to 1400 K in 9 ps and then to 100 K, and relaxed it. r²SCAN at 500 eV (PAW, Γ point, dipole correction) then relaxed it for up to 12 steps, towards 0.12 eV/Å. Atoms tagged 0 stayed where the potentials put them, and those tagged 2 moved as one body. The undoped stacks' and crystalline oxides' values were calculated beforehand in the DFT code, with the same PAW files. A threshold shift is the vacuum step of a blank, which is the same stack with a layer of HfO₂, less this stack's.", "check_against_measurements": "This method missed its check: for six elements, differences between mean shifts were 0.32 V off, where 0.25 was allowed and predicting no change gives 0.44. That supports a large change's direction, and not its size. The other quantities are unchecked. No measured shift was compared for Cs. No measured shift was compared for Pb.", "limits": "There is no silicon channel, gate metal or fixed charge, and the layer was put at the interface by hand. The potentials have no explicit long-range electrostatics. PET-MAD's energies favour large dipoles more than r²SCAN's do, so it probably exaggerates differences between layers. The slab's free faces can set its gap. The melt's height is fixed by an assumed volume for each oxide, which the added thickness mostly repeats.", "note": "This is one small glass. Its step scatters from glass to glass by 0.6 to 1.2 V, depending on the layer, so only the mean of many is a prediction. A state's shares are as the DFT code divides it among the atoms, and another division would give other shares.", "zero_of_the_shifts": "The blank only adds HfO₂ to HfO₂, which should shift nothing, yet its vacuum step lies 0.26 ± 0.05 V from that of the stack with no layer, for an unknown cause. So the zero of these shifts is unsure by about that much, and those from the blank were mostly more negative than the measured ones.", "threshold_shift_of_all_cells_V": {"mean": -1.32, "standard_error": 0.08, "cells": 127, "mean_from_the_stack_with_no_layer": -1.052}, "r2SCAN": {"vacuum_step_hafnia_less_silica_eV": -1.254, "slab_gap_eV": 3.539, "highest_filled_state_shares": {"O": 0.92, "Si": 0.0, "Hf": 0.05, "Pb": 0.02, "Cs": 0.0}, "lowest_empty_state_shares": {"O": 0.37, "Si": 0.01, "Hf": 0.07, "Pb": 0.54, "Cs": 0.01}, "threshold_shift_V": -0.111, "largest_force_left_eV_per_angstrom": 0.064, "dopants": {"Cs": {"effective_coordination_number": 6.69, "oxygen_bond_angstrom": 3.226, "share_of_its_oxygens_on_Si": 0.64, "share_of_its_oxygens_on_Hf": 0.36}, "Pb": {"effective_coordination_number": 2.95, "oxygen_bond_angstrom": 2.286, "share_of_its_oxygens_on_Si": 0.59, "share_of_its_oxygens_on_Hf": 0.47}}, "Si_O_Si_bridges": 43, "oxygens_on_one_Si": 10, "O_O_bonds": 0}, "structure_from_the_learned_potentials": {"cell_angstrom": [10.5, 10.5, 30.0], "elements": "O O O O O Si Si O Si Si Si Si O O O O O O Si O O O Si O Si Si O Si Si O O O O O O Si O O O O Si O O O O Si Si Si O O O Si Si Si O O O O O O O Si O O O Si O O Si Si O O Hf O O O Hf Hf O O O O Hf O O Hf O O Hf O Hf O O O Hf O O O O O Hf Hf O O O O O O O Hf O O O O O O O Hf Hf Hf Hf O O O O O Hf O O Hf Hf O O Hf Hf O O Hf Hf O Hf Hf O O O O Pb Pb O O O O Pb Pb Cs Pb Cs O Pb", "tags": "000111011101001011000011101100111010001100010100101011000010011110001111122112112121112111222211122221122222211211121122211122222212112112111221111111111111111", "positions_angstrom": [[0.65, 7.372, 8.698], [7.923, 1.244, 8.926], [8.606, 9.774, 5.913], [0.237, 3.642, 12.425], [2.205, 9.714, 14.729], [7.808, 6.672, 10.087], [7.054, 9.508, 6.356], [6.388, 6.876, 10.941], [8.146, 2.829, 9.298], [5.542, 3.491, 11.139], [3.577, 5.791, 7.288], [1.358, 8.379, 14.666], [9.646, 9.429, 8.221], [1.666, 3.479, 5.361], [8.894, 7.975, 10.205], [0.365, 2.667, 7.459], [2.957, 6.077, 17.292], [10.373, 5.259, 14.316], [6.63, 6.561, 7.091], [2.725, 1.775, 6.983], [2.504, 6.864, 6.689], [7.392, 6.573, 8.536], [0.403, 2.93, 10.981], [0.826, 1.389, 11.28], [1.468, 6.616, 17.372], [6.426, 0.661, 8.664], [5.557, 0.371, 9.982], [6.053, 6.162, 12.406], [10.016, 9.482, 6.653], [9.395, 3.806, 5.589], [9.511, 2.93, 10.158], [6.092, 4.508, 12.3], [5.248, 10.136, 12.574], [0.58, 0.2, 6.47], [6.79, 3.223, 10.141], [1.262, 1.297, 7.473], [8.175, 3.65, 7.902], [7.003, 2.709, 5.662], [8.618, 5.502, 10.79], [4.265, 4.186, 10.444], [0.353, 3.848, 6.313], [1.536, 0.612, 8.901], [5.041, 6.431, 7.38], [3.119, 0.17, 11.015], [3.737, 4.37, 6.542], [2.895, 6.131, 12.876], [5.783, 1.675, 5.972], [3.136, 2.977, 5.977], [7.512, 9.942, 14.888], [4.432, 2.27, 5.244], [10.283, 8.577, 14.284], [7.929, 3.869, 6.315], [2.796, 4.815, 10.178], [1.588, 0.219, 10.46], [6.676, 9.743, 7.929], [6.801, 7.912, 6.186], [5.627, 1.62, 7.606], [6.175, 0.134, 5.53], [2.462, 5.961, 11.303], [0.434, 5.36, 6.929], [0.163, 8.031, 6.236], [10.232, 8.525, 9.424], [0.687, 9.33, 10.503], [4.977, 2.11, 11.794], [2.077, 7.333, 13.593], [0.928, 6.899, 7.142], [2.892, 5.455, 8.72], [7.207, 5.324, 6.204], [4.702, 0.521, 11.362], [0.908, 4.069, 13.876], [1.615, 3.697, 10.203], [2.404, 4.736, 13.585], [0.471, 2.929, 17.021], [1.52, 0.118, 22.743], [10.264, 8.223, 24.753], [4.619, 10.293, 19.86], [6.499, 5.976, 19.059], [3.267, 1.535, 23.226], [1.643, 1.892, 19.188], [10.366, 1.731, 21.098], [6.768, 0.165, 24.698], [5.662, 5.157, 17.475], [10.265, 6.783, 23.229], [8.056, 4.608, 19.572], [5.437, 7.683, 18.912], [8.469, 8.221, 20.702], [5.016, 7.898, 22.939], [6.754, 2.322, 21.08], [3.332, 0.848, 18.79], [10.221, 4.347, 21.14], [5.016, 9.371, 24.328], [8.527, 5.369, 22.743], [3.266, 0.165, 24.699], [8.513, 7.895, 22.941], [3.786, 4.429, 18.106], [3.263, 7.751, 21.048], [10.347, 3.506, 18.954], [6.762, 8.224, 24.756], [5.016, 2.649, 22.936], [6.768, 5.414, 24.698], [5.017, 4.12, 24.326], [0.036, 0.639, 19.285], [3.244, 2.221, 21.202], [10.269, 5.414, 24.703], [3.267, 5.416, 24.701], [3.267, 8.225, 24.754], [8.528, 0.118, 22.743], [1.519, 5.368, 22.744], [10.269, 0.163, 24.701], [1.412, 8.316, 20.5], [4.665, 2.499, 18.934], [8.517, 2.646, 22.941], [1.076, 7.144, 18.891], [1.854, 9.886, 19.364], [9.175, 3.46, 16.31], [1.516, 7.896, 22.942], [10.27, 7.0, 21.083], [9.968, 5.539, 19.475], [3.265, 6.786, 23.228], [6.764, 6.785, 23.229], [1.517, 9.37, 24.328], [3.741, 0.344, 16.998], [6.727, 7.067, 21.129], [1.01, 2.863, 14.918], [5.021, 0.122, 22.743], [10.268, 2.974, 24.75], [8.517, 9.369, 24.328], [6.765, 2.975, 24.752], [1.519, 2.646, 22.939], [1.519, 4.12, 24.328], [1.42, 3.267, 20.687], [3.269, 2.974, 24.752], [8.6, 1.393, 19.277], [5.15, 8.533, 20.634], [6.766, 1.536, 23.227], [7.064, 9.548, 20.354], [10.033, 9.428, 20.255], [8.52, 4.12, 24.328], [4.97, 3.186, 20.808], [0.058, 0.978, 17.262], [8.692, 2.946, 20.562], [10.268, 1.533, 23.226], [5.018, 5.371, 22.742], [2.485, 4.552, 19.691], [0.271, 5.465, 17.352], [2.577, 3.226, 17.088], [9.196, 9.406, 16.08], [8.869, 5.509, 15.977], [7.128, 6.805, 13.425], [5.072, 4.944, 19.99], [8.488, 7.036, 19.049], [4.497, 6.444, 12.916], [7.315, 9.261, 12.826], [9.762, 6.598, 12.475], [7.363, 2.374, 14.342], [6.655, 0.448, 18.668], [4.819, 8.082, 15.929], [1.275, 7.694, 16.183], [3.114, 1.183, 15.068]]}, "structure_after_r2SCAN": {"cell_angstrom": [10.5, 10.5, 30.0], "elements": "O O O O O Si Si O Si Si Si Si O O O O O O Si O O O Si O Si Si O Si Si O O O O O O Si O O O O Si O O O O Si Si Si O O O Si Si Si O O O O O O O Si O O O Si O O Si Si O O Hf O O O Hf Hf O O O O Hf O O Hf O O Hf O Hf O O O Hf O O O O O Hf Hf O O O O O O O Hf O O O O O O O Hf Hf Hf Hf O O O O O Hf O O Hf Hf O O Hf Hf O O Hf Hf O Hf Hf O O O O Pb Pb O O O O Pb Pb Cs Pb Cs O Pb", "tags": "000111011101001011000011101100111010001100010100101011000010011110001111122112112121112111222211122221122222211211121122211122222212112112111221111111111111111", "positions_angstrom": [[0.65, 7.372, 8.698], [7.923, 1.244, 8.926], [8.606, 9.774, 5.913], [0.323, 3.7, 12.3], [2.116, 9.647, 14.53], [7.818, 6.648, 10.077], [7.054, 9.508, 6.356], [6.402, 6.843, 10.926], [8.161, 2.826, 9.293], [5.572, 3.459, 11.142], [3.577, 5.791, 7.288], [1.351, 8.27, 14.558], [9.646, 9.429, 8.221], [1.666, 3.479, 5.361], [8.91, 7.942, 10.207], [0.365, 2.667, 7.459], [3.051, 5.814, 17.048], [10.517, 5.185, 14.272], [6.63, 6.561, 7.091], [2.725, 1.775, 6.983], [2.504, 6.864, 6.689], [7.392, 6.573, 8.536], [0.448, 2.9, 10.907], [0.813, 1.359, 11.278], [1.58, 6.409, 17.155], [6.426, 0.661, 8.664], [5.558, 0.358, 9.977], [6.091, 6.13, 12.387], [10.016, 9.482, 6.653], [9.395, 3.806, 5.589], [9.555, 2.915, 10.1], [6.11, 4.474, 12.304], [5.248, 10.11, 12.565], [0.58, 0.2, 6.47], [6.813, 3.195, 10.144], [1.262, 1.297, 7.473], [8.175, 3.65, 7.902], [7.003, 2.709, 5.662], [8.612, 5.448, 10.739], [4.319, 4.145, 10.393], [0.353, 3.848, 6.313], [1.536, 0.612, 8.901], [5.041, 6.431, 7.38], [3.12, 0.159, 11.009], [3.737, 4.37, 6.542], [2.941, 6.052, 12.818], [5.783, 1.675, 5.972], [3.136, 2.977, 5.977], [7.55, 9.947, 14.836], [4.432, 2.27, 5.244], [10.256, 8.391, 14.243], [7.929, 3.869, 6.315], [2.838, 4.738, 10.139], [1.59, 0.2, 10.455], [6.676, 9.743, 7.929], [6.801, 7.912, 6.186], [5.627, 1.62, 7.606], [6.175, 0.134, 5.53], [2.483, 5.863, 11.264], [0.434, 5.36, 6.929], [0.163, 8.031, 6.236], [10.232, 8.517, 9.423], [0.696, 9.314, 10.495], [4.982, 2.086, 11.792], [2.076, 7.241, 13.484], [0.928, 6.899, 7.142], [2.892, 5.455, 8.72], [7.207, 5.324, 6.204], [4.703, 0.502, 11.358], [1.006, 3.995, 13.767], [1.693, 3.585, 10.105], [2.518, 4.646, 13.545], [0.56, 2.627, 16.767], [1.617, -0.212, 22.423], [10.362, 7.893, 24.433], [4.71, 9.951, 19.523], [6.637, 5.665, 18.707], [3.364, 1.204, 22.906], [1.707, 1.608, 18.818], [10.478, 1.428, 20.782], [6.866, -0.166, 24.378], [5.802, 4.789, 17.137], [10.362, 6.453, 22.91], [8.194, 4.331, 19.257], [5.562, 7.36, 18.577], [8.561, 7.931, 20.417], [5.113, 7.567, 22.619], [6.836, 2.049, 20.739], [3.428, 0.565, 18.505], [10.339, 4.057, 20.852], [5.114, 9.04, 24.008], [8.625, 5.039, 22.424], [3.364, -0.165, 24.379], [8.611, 7.565, 22.622], [3.903, 4.149, 17.797], [3.37, 7.444, 20.757], [10.506, 3.279, 18.681], [6.86, 7.893, 24.436], [5.113, 2.318, 22.616], [6.865, 5.083, 24.378], [5.114, 3.79, 24.007], [0.137, 0.32, 18.996], [3.336, 1.839, 20.867], [10.367, 5.084, 24.383], [3.364, 5.085, 24.381], [3.365, 7.895, 24.434], [8.625, -0.213, 22.424], [1.616, 5.037, 22.424], [10.366, -0.167, 24.381], [1.519, 8.065, 20.276], [4.774, 2.213, 18.639], [8.614, 2.316, 22.621], [1.239, 6.882, 18.693], [1.964, 9.62, 19.126], [9.262, 3.214, 16.133], [1.613, 7.566, 22.623], [10.362, 6.716, 20.802], [10.08, 5.291, 19.2], [3.362, 6.455, 22.908], [6.861, 6.454, 22.91], [1.614, 9.04, 24.009], [3.846, 0.144, 16.696], [6.836, 6.758, 20.812], [1.079, 2.703, 14.699], [5.119, -0.209, 22.423], [10.366, 2.643, 24.431], [8.614, 9.039, 24.008], [6.862, 2.644, 24.432], [1.617, 2.316, 22.619], [1.616, 3.789, 24.008], [1.524, 2.955, 20.374], [3.366, 2.644, 24.433], [8.732, 1.14, 18.972], [5.252, 8.196, 20.299], [6.863, 1.206, 22.908], [7.152, 9.254, 20.062], [10.128, 9.136, 19.985], [8.617, 3.789, 24.008], [5.036, 2.916, 20.506], [0.115, 0.672, 16.954], [8.8, 2.678, 20.261], [10.365, 1.202, 22.907], [5.115, 5.04, 22.422], [2.718, 4.19, 19.467], [0.362, 5.291, 17.123], [2.696, 2.961, 16.786], [9.17, 9.236, 16.025], [8.924, 5.275, 15.815], [7.175, 6.769, 13.395], [5.244, 4.659, 19.665], [8.603, 6.777, 18.751], [4.529, 6.414, 12.88], [7.352, 9.29, 12.787], [9.788, 6.489, 12.424], [6.689, 2.329, 14.974], [6.736, 0.22, 18.432], [4.866, 7.935, 15.704], [1.418, 7.586, 16.067], [3.144, 1.029, 14.778]]}, "run_times": ["melt and quench of 2 cells with the learned potential PET-MAD, 64 runs (159 atoms): 3,173 to 6,071 s each on 4 vCPUs (AMD EPYC).", "r²SCAN relaxation, 127 runs (159 atoms): 117 to 1,198 s each on 16 vCPUs (AMD EPYC, Intel Xeon).", "HSE06 single point, 4 runs (159 atoms): 474 to 796 s each on 16 vCPUs (AMD EPYC, Intel Xeon)."]}